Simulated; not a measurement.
{"formula": "Ga3AlP4", "space_group": "P-43m", "property": "a dopant's or impurity's charge states, levels and formation energy", "of": {"defect": "B on Al's site"}, "series": ["Guests on Al's site in Ga3AlP4 (P-43m)", "B on Al's site in different crystals"], "results": {"r²SCAN": {"method": {"name": "r²SCAN supercell at one k-point, searched from several starting structures in PBEsol, corrected for its size, and set against HSE06's band edges, with the energies of the states that are stable or nearly so from a larger supercell of 96 atoms", "program": "VASP 6.6.1 for the supercells and the alignment of the band edges, and our DFT code for the host's permittivities, gap in HSE06 and competing phases, with our own scripts for the search, the relaxations and the size correction", "known_error": "As it's run here, against 16 measured levels of s and p elements on a site (12 in Si or Ge), this method was 0.09 eV off on average, or 7% of the gap (34% at worst), where guessing mid-gap is 31% off. That passed our mark. It gave no value for 2 more. The tests of the method as it's run here weren't blind: the calculation, and our rules for which values count, were refined after results on those cases had been seen, though nothing was fitted to them. Formation energies were checked only for 8 interstitial 3d metals in Si, and were 0.43 eV (16%) from measured ones on average, and mostly too low.", "formation_energies": "They are VASP's, all shifted by under 0.01 eV, which is our DFT code's difference from it on single points at a charge of 0, each with its own elements. That is because VASP's PAW files here are lighter."}, "values": {"host_band_gap_in_HSE06_eV": 2.29, "stable_charges": [0], "transition_levels": [], "formation_energy_with_fermi_level_at_valence_band_top_eV": {"0": 1.22}, "formation_energy_with_fermi_level_in_mid_gap_eV": 1.22, "growth_for_these_energies": {"favours_the_defect": "most", "chemical_potentials_from_elements_at_0_K_eV": {"B": -0.26, "Al": -0.79}, "in_equilibrium_with": ["solid BP from the Materials Project", "solid AlP from the Materials Project"]}}, "bader_charges": {"method": "Bader's partition of r²SCAN's density in our DFT code, on VASP's structures and spins, in units of e. They are usually much smaller than formal charges.", "by_the_cell's_charge": {"0": {"guest": 0.56, "atom_that_it_replaces": 2.21, "nearest_neighbours": [{"element": "P", "count": 4, "mean_charge": -0.8, "in_the_perfect_crystal": -1.24}]}}}, "second_code": {"method": "Our DFT code repeated the stable states in r²SCAN as single points on VASP's structures and spins, with its own PAW files and its own energies of the elements. It then searched each for a lower electronic state, with the spin free and the atoms held. The structures, the band edges, any change in a larger supercell and any hydrogen-like estimate are taken from the first calculation, so those aren't checked.", "formation_energy_from_the_elements_in_mid_gap": {"VASP_eV": 1.75, "dft_eV": 1.75, "difference_as_percent": 0.0}, "search_by_charge": {"0": "It found no state more than 0.05 eV lower."}}}, "HSE06": {"method": {"name": "HSE06 supercell at one k-point, with the atoms relaxed from where r²SCAN left them after a search in PBEsol, and corrected for its size, with r²SCAN's changes of energy in a larger supercell of 96 atoms", "program": "Our DFT code, after the semilocal runs in VASP 6.6.1, with our own scripts for the search, the relaxations and the size correction", "known_error": "As it's run here, against 18 measured levels of s and p elements on a site (13 in Si or Ge), this method was 0.08 eV off on average, or 9% of the gap (36% at worst), and mostly too high, where guessing mid-gap is 32% off. That passed our mark. The tests of the method as it's run here weren't blind: the calculation, and our rules for which values count, were refined after results on those cases had been seen, though nothing was fitted to them."}, "values": {"host_band_gap_eV": 2.29, "stable_charges": [0], "transition_levels": []}}, "DD-RSH-CAM": {"method": {"name": "DD-RSH-CAM supercell at one k-point, with the atoms relaxed from where r²SCAN left them after a search in PBEsol, and corrected for its size, with r²SCAN's changes of energy in a larger supercell of 96 atoms", "program": "Our DFT code, after the semilocal runs in VASP 6.6.1, with our own scripts for the search, the relaxations and the size correction", "known_error": "As it's run here, against 16 measured levels of s and p elements on a site (13 in Si or Ge), this method was 0.10 eV off on average, or 10% of the gap (42% at worst), and mostly too high, where guessing mid-gap is 31% off. That passed our mark. It gave no value for 2 more. The tests of the method as it's run here weren't blind: the calculation, and our rules for which values count, were refined after results on those cases had been seen, though nothing was fitted to them."}, "values": {"host_band_gap_eV": 2.37, "stable_charges": [0], "transition_levels": []}}}, "agreement": "The functionals r²SCAN, HSE06 and DD-RSH-CAM agree that this defect stays neutral, with no donor or acceptor level. These results aren't independent: the hybrids start from r²SCAN's structures and spins, or from each other's, and try no other charge, and r²SCAN takes HSE06's band edges.", "formation_energy_from_the_elements_in_mid_gap": {"about": "The guest comes from its element at 0 K, and any atom that it replaces returns to its own, so no compound limits their chemical potentials. The Fermi level is in the middle of HSE06's gap, and each method has its own lowest charge there. The elements have r²SCAN's structures and magnetic orders in each method, but for weak moments and moves worth under 0.05 eV, and any change that r²SCAN found in a larger supercell is added in each. Unless it's noted otherwise, the r²SCAN and rev-vdW-DF2 values are VASP's, shifted by our DFT code's difference from it on single points in r²SCAN. The HSE06 value comes from the same code and supercells as its levels, with no dispersion forces. The rev-vdW-DF2 value comes from single points in VASP on r²SCAN's structures and spins, at each charge within 0.5 eV of the lowest in r²SCAN. HSE06's and rev-vdW-DF2's formation energies haven't been checked against measurements.", "r²SCAN": {"program": "VASP, shifted towards our DFT code", "charge": 0, "energy_eV": 1.75}, "HSE06": {"program": "our DFT code", "charge": 0, "energy_eV": 1.73, "by_charge_with_fermi_level_at_valence_band_top_eV": {"0": 1.73}}, "rev-vdW-DF2": {"program": "VASP, shifted towards our DFT code", "charge": 0, "energy_eV": 1.45}, "agreement": {"on_the_sign": "they agree", "spread_eV": 0.3, "spread_as_percent_of_the_mean_size": 18}}, "explaining_quantities": {"about": "These are for the first supercell, and the charges that came out stable, except those whose energy is only an estimate. Each functional relaxes from the last one's structure, and stops once it's predicted to gain under 8 meV more (16 in r²SCAN, after its first step), so distances may be a few hundredths of an Å off its own minimum, or still the last one's. One k-point can split bonds that should be equal, by as much as 6% for a soft centre in a narrow gap, and so a splitting of that size doesn't show a real distortion. A guest's move off its site may be false too. Orbitals are Kohn–Sham ones at the supercell's one k-point, which misses the band edges, and count from that functional's own valence-band top with no correction for the cell's charge, so they aren't transition levels. The nearest atoms needn't all be bonded.", "host_band_edges_on_r²SCAN's_structure_with_the_mean_potentials_aligned": {"r²SCAN": {"valence_band_top_eV": 0.0, "conduction_band_bottom_eV": 1.89}, "HSE06": {"valence_band_top_eV": -0.26, "conduction_band_bottom_eV": 2.03}}, "host_static_permittivity_in_r²SCAN_principal_values": [10.9, 10.9, 10.9], "r²SCAN": {"moments_and_shares": "within VASP's atomic spheres", "nearest_atoms_of_the_replaced_atom_Å": {"P": [2.36, 2.36, 2.36, 2.36]}, "by_charge": {"0": {"no_atom_moved_in_this_functional": true, "nearest_atoms_Å": {"P": [2.06, 2.06, 2.06, 2.06]}, "guest_off_its_site_Å": 0.01, "largest_move_of_a_host_atom_Å": 0.31, "the_cell's_moment_μB": 0, "highest_filled_orbital": {"eV": -0.54, "percent_on_the_guest": 0}, "lowest_empty_orbital": {"eV": 2.11, "percent_on_the_guest": 1}}}}, "HSE06": {"moments_and_shares": "Hirshfeld's and Voronoi's, in our DFT code", "nearest_atoms_of_the_replaced_atom_Å": {"P": [2.36, 2.36, 2.36, 2.36]}, "by_charge": {"0": {"nearest_atoms_Å": {"P": [2.06, 2.06, 2.06, 2.07]}, "guest_off_its_site_Å": 0.01, "largest_move_of_a_host_atom_Å": 0.31, "the_cell's_moment_μB": 0, "highest_filled_orbital": {"eV": -0.57, "percent_on_the_guest": 0}, "lowest_empty_orbital": {"eV": 2.55, "percent_on_the_guest": 2}}}}, "DD-RSH-CAM": {"moments_and_shares": "Hirshfeld's and Voronoi's, in our DFT code", "nearest_atoms_of_the_replaced_atom_Å": {"P": [2.35, 2.35, 2.35, 2.35]}, "by_charge": {"0": {"no_atom_moved_in_this_functional": true, "nearest_atoms_Å": {"P": [2.05, 2.05, 2.05, 2.05]}, "guest_off_its_site_Å": 0.01, "largest_move_of_a_host_atom_Å": 0.31, "the_cell's_moment_μB": 0, "highest_filled_orbital": {"eV": -0.55, "percent_on_the_guest": 0}, "lowest_empty_orbital": {"eV": 2.67, "percent_on_the_guest": 2}}}}}, "structure": {"host": {"relaxed_in": "r²SCAN", "relaxed_by": "our DFT code", "cell": {"a": 5.459}, "sites": [["Ga", "3c", 0, 0.5, 0.5], ["Al", "1a", 0, 0, 0], ["P", "4e", 0.25, 0.25, 0.25]], "starting_structure": "an ordered model of a disordered alloy, made by putting other elements into a structure from the Materials Project or the Crystallography Open Database and relaxing it with the learned potential PET-OMat"}, "defect_in_r²SCAN": {"supercell_vectors_Å": [[-5.459, -5.459, 5.459], [-5.459, 5.459, 5.459], [-5.459, 0.0, -10.919]], "the_16_nearest_atoms_from_the_guest_by_charge_Å": {"0": [["P", -1.19, -1.18, 1.19], ["P", 1.19, 1.19, 1.18], ["P", -1.19, 1.19, -1.19], ["P", 1.2, -1.18, -1.19], ["Ga", -0.02, 2.65, 2.66], ["Ga", 0.01, -2.66, 2.66], ["Ga", 0.02, 2.65, -2.67], ["Ga", -2.66, 2.66, 0.02], ["Ga", -0.01, -2.66, -2.66], ["Ga", 2.67, 2.66, -0.02], ["Ga", -2.66, -2.66, -0.01], ["Ga", 2.67, -0.01, 2.66], ["Ga", -2.67, -0.01, -2.66], ["Ga", 2.66, -2.67, 0.01], ["Ga", -2.66, 0.01, 2.68], ["Ga", 2.67, 0.01, -2.69]]}}}, "notes": {"on all the methods": ["Charges from +2 to −2 were calculated, in a supercell of 48 atoms whose images lie 9.5 Å apart. There, at one mean-value k-point, away from Γ, VASP relaxed 19 defect structures with PBEsol, and then, with r²SCAN, the best at each charge that the defect held. A relaxation stops, often at its first step in the second functional, once it is predicted to gain under 4 meV more in the first or 8 meV in the second (16 after its first step), and that gain is counted. One that runs out of steps may have up to 50 meV left. The size correction (after Kumagai and Oba) uses a static permittivity of 10.9. Of the structures in PBEsol, 4 began from random distortions, at a charge of 0. Where PBEsol left other forms near the best there, the lowest few were relaxed in r²SCAN too. That stage found no clearly lower state that is counted.", "An electron that might trap itself beside it wasn't sought.", "Only the nearest neighbours are listed, so longer bonds may be left out.", "Every value leaves out spin–orbit coupling, which in r²SCAN narrows the host's gap by 0.02 eV (1%).", "The host was relaxed with its symmetry kept. On a coarser k-mesh that both codes took, VASP's gap with the supercell's PAW files differs from our DFT code's in HSE06 by +0.000 eV (+0.0%), and in DD-RSH-CAM by +0.007 eV (+0.3%).", "DD-RSH-CAM's share of exact exchange comes from the electronic permittivity in r²SCAN, and wasn't made self-consistent. Fitted to the screening in the random-phase approximation on r²SCAN's bands, its inverse range is 1.25 Å⁻¹.", "The search can still miss a lower structure. In 91 settled defects of a random sample, twelve further random starting structures at each charge that they held lowered the least energy at some Fermi level by over 0.1 eV in 11, in r²SCAN's first supercell. The median of those falls was 0.4 eV (17% of the gap), and the largest 1.9 eV. Counting unstable charges too, 27 of 424 states fell by over 0.1 eV. This record's values include no such further random structures.", "To scale any error here, 0.1 eV is 4.4% of this crystal's gap in HSE06. The tests and other runs of ours that the methods' notes cite mostly used earlier builds of the programs."], "on r²SCAN": ["Aligned by the mean electrostatic potential, HSE06's valence-band top lies 0.26 eV below r²SCAN's, and its conduction-band bottom 0.14 eV above r²SCAN's, whose gap is 1.89 eV with the supercell's settings. Unless it is said below, a deep level stays put while those edges move, so its depth changes by that edge's shift.", "With r²SCAN, VASP also relaxed the states that are stable or nearly so in a larger supercell, of 96 atoms whose images lie 13.4 Å apart, and corrected them likewise. That changed their energies by +0.03 eV at 0. The results include those changes, while the structures are the first cell's. Any other charge takes the change of the nearest one that was repeated. Counting from the valence-band top, the first cell alone gave no level in the gap.", "The defect is neutral at every Fermi level, with no level in the gap.", "At a charge of 0, it has 4 P at 2.06 Å, where Al had 4 P at 2.36 Å.", "These energies put the crystal 3 meV per atom above its competing phases of other formulas, which is within the functional's error, so it is taken as level with them, which narrows the chemical potentials' range or fixes them.", "With the Fermi level at the valence-band top, the formation energy is 2.35 eV at a charge of +2. By these runs that charge is never stable, and in a larger cell the defect may not keep it.", "The chemical potentials rest on energies at 0 K in r²SCAN, by our DFT code, of the elements, the host and any competing phases, each relaxed within its symmetry and searched for lower magnetic states in small cells. Those phases were picked from lists of known and predicted crystals by earlier calculations and learned potentials' estimates, so one may have been missed. Unmeasured cells that seem to be only the host with a little of the guest weren't counted.", "The formation energy depends only on the difference between the two chemical potentials, and other pairs may give the same."], "on HSE06": ["Our DFT code then relaxed the perfect cell and two of the defect's structures in HSE06, on the same lattice. The perfect cell's atoms hardly moved. The valence-band top and the gap of 2.29 eV are HSE06's by our DFT code for the crystal's own cell, whose atoms were relaxed likewise, but on a k-mesh and with its symmetry kept. That hardly changed the gap.", "At each structure's end our DFT code searched for a lower electronic state, with the net spin free. The atoms were held in that search, so it can miss a state that is lower only once they have moved. For the states that count it found none more than 0.03 eV lower.", "With r²SCAN, VASP also relaxed the states that are stable or nearly so in a larger supercell, of 96 atoms whose images lie 13.4 Å apart, and corrected them likewise. That changed their energies by +0.03 eV at 0. HSE06 wasn't run in that cell, and its energies at those charges are given the same changes. Any other charge takes the change of the nearest one that was repeated.", "The defect is neutral at every Fermi level, with no level found in the gap. No positive state was found to be stable in the gap. No negative state was found to be stable in the gap.", "Counting from the valence-band top, the study from r²SCAN's energies, in the same gap, has no level in the gap.", "At a charge of 0, it has 4 P at 2.06 Å, where Al had 4 P at 2.36 Å.", "The defect's own relaxation in HSE06 gained 0.01 eV at +2 and 0.00 eV at 0."], "on DD-RSH-CAM": ["Our DFT code then relaxed the perfect cell and two of the defect's structures in DD-RSH-CAM, on the same lattice. The perfect cell's atoms moved by up to 0.01 Å, which gained 0.01 eV, and the defect's structures were given the same moves beforehand. The valence-band top and the gap of 2.38 eV are DD-RSH-CAM's by our DFT code for the crystal's own cell, whose atoms were relaxed likewise, but on a k-mesh and with its symmetry kept. That widened the gap by 0.01 eV. DD-RSH-CAM's share of exact exchange falls from 100% at short range to 11% at long range, which is the inverse of the crystal's electronic permittivity, and is half way between at 0.4 Å.", "At each structure's end our DFT code searched for a lower electronic state, with the net spin free. The atoms were held in that search, so it can miss a state that is lower only once they have moved. For the states that count it found none more than 0.03 eV lower.", "With r²SCAN, VASP also relaxed the states that are stable or nearly so in a larger supercell, of 96 atoms whose images lie 13.4 Å apart, and corrected them likewise. That changed their energies by +0.03 eV at 0. DD-RSH-CAM wasn't run in that cell, and its energies at those charges are given the same changes. Any other charge takes the change of the nearest one that was repeated.", "The defect is neutral at every Fermi level, with no level found in the gap. No positive state was found to be stable in the gap. No negative state was found to be stable in the gap.", "Counting from the valence-band top, the study from r²SCAN's energies, in HSE06's gap of 2.3 eV, has no level in the gap.", "At a charge of 0, it has 4 P at 2.05 Å, where Al had 4 P at 2.35 Å.", "The defect's own relaxation in DD-RSH-CAM gained 0.01 eV at +2 and 0.00 eV at 0."]}, "run_times": ["HSE06 single point, with a search for lower states, in our DFT code (48 atoms): 96 s on 8 vCPUs (AMD EPYC).", "HSE06 relaxation, with a search for lower states, in our DFT code, 3 runs (48 atoms): 35 to 340 s each on 8 vCPUs (AMD EPYC, Intel Xeon).", "HSE06 band edges of the host in our DFT code (8 atoms): 6 s on 16 vCPUs (AMD EPYC).", "HSE06 relaxation of the host's own cell in our DFT code (8 atoms): 9 s on 8 vCPUs (AMD EPYC).", "HSE06 band edges of the host in our DFT code (8 atoms): 7 s on 8 vCPUs (AMD EPYC).", "DD-RSH-CAM single point, with a search for lower states, in our DFT code (48 atoms): 88 s on 8 vCPUs (AMD EPYC).", "DD-RSH-CAM relaxation, with a search for lower states, in our DFT code, 3 runs (48 atoms): 55 to 231 s each on 8 vCPUs (AMD EPYC, Intel Xeon).", "DD-RSH-CAM band edges of the host in our DFT code (8 atoms): 7 s on 16 vCPUs (AMD EPYC).", "DD-RSH-CAM relaxation of the host's own cell in our DFT code (8 atoms): 35 s on 8 vCPUs (Intel Xeon).", "DD-RSH-CAM band edges of the host in our DFT code (8 atoms): 15 s on 8 vCPUs (AMD EPYC).", "HSE06 single point of a reference in our DFT code, 2 runs (1 to 12 atoms): 11 to 18 s each on 8 vCPUs (AMD EPYC).", "r²SCAN single point, with a search for lower states, in our DFT code, 2 runs (48 atoms): 19 to 35 s each on 8 vCPUs (AMD EPYC, Intel Xeon).", "r²SCAN single point of a reference in our DFT code, 2 runs (1 to 12 atoms): 5 to 7 s each on 8 vCPUs (AMD EPYC, Intel Xeon)."]}